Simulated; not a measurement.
{"formula": "C4H6F4Li2N2O11S4", "space_group": "P-1", "property": "orbital make-up of the electronic states", "method": {"name": "r²SCAN+rVV10, with Löwdin's projections of the states", "program": "our DFT code", "known_error": "In our tests on 61 crystals, our DFT code and VASP agreed within 0.05 eV on a centre and 1 point on a share nine times in ten, but another choice of orbitals often changes a share by 10 to 60% of itself, and typically moves a centre by 0.1 eV, or by 0.3 for an early metal's d and 0.7 for a metal's p."}, "notes": ["Our DFT code projects the states on free atoms' orbitals, made orthogonal by Löwdin's method, and our own script averages over energy, so counts and shares are approximate.", "A shell's centre is the mean energy of the middle 80% of its filled states, over all its element's atoms, and its marks are the means around their 10% and 90% points. Its count includes its share of the bonds, so a formally empty shell has one too.", "Energies are from the valence-band top, and states are counted down to −12 eV. A shell may have gaps between its marks, so its centre is a mean and needn't be a level. Weight in a distant band can pull a mark far out, and the centre too.", "The shares of the highest filled and the lowest empty state are means over any states that are degenerate with them. Those within 0.3 eV can differ, since a flatter band nearby can outweigh that state.", "The rest of the states lies in shells that aren't named, such as most elements' outer s, or in no orbital, as between the atoms. Most metals' empty p shells aren't projected on, so their neighbours' counts and shares take in part of that weight.", "The remaining notes are on the crystal's structure and ground state.", "The gap in r²SCAN+rVV10 is typically 20 to 30% too narrow, by our tests."], "caution": "Some of these results are doubtful; see the notes after them.", "structure": {"cell": {"a": 7.267, "b": 9.204, "c": 12.681, "alpha": 77.43, "beta": 77.21, "gamma": 73.43}, "sites": [["Li", "2i", 0.0227, 0.5022, 0.3267], ["Li", "2i", 0.3714, 0.4198, 0.8151], ["C", "2i", 0.0577, 0.8658, 0.6526], ["C", "2i", 0.1735, 0.7224, 0.7085], ["C", "2i", 0.3379, 0.729, 0.7642], ["C", "2i", 0.4852, 0.1226, 0.1934], ["N", "2i", 0.14, 0.7555, 0.0115], ["N", "2i", 0.5022, 0.3201, 0.484], ["H", "2i", 0.0175, 0.0599, 0.2865], ["H", "2i", 0.0461, 0.1583, 0.3868], ["H", "2i", 0.154, 0.9279, 0.5934], ["H", "2i", 0.3463, 0.1868, 0.2328], ["H", "2i", 0.488, 0.8284, 0.893], ["H", "2i", 0.4917, 0.0012, 0.2049], ["S", "2i", 0.0739, 0.2484, 0.9906], ["S", "2i", 0.2254, 0.7234, 0.1192], ["S", "2i", 0.291, 0.2979, 0.5021], ["S", "2i", 0.3822, 0.7103, 0.4184], ["O", "2i", 0.0964, 0.2311, 0.1016], ["O", "2i", 0.1641, 0.6092, 0.2051], ["O", "2i", 0.1505, 0.5943, 0.7162], ["O", "2i", 0.1637, 0.3404, 0.5997], ["O", "2i", 0.1457, 0.365, 0.911], ["O", "2i", 0.2076, 0.6607, 0.4588], ["O", "2i", 0.2213, 0.3484, 0.3999], ["O", "2i", 0.3608, 0.8679, 0.754], ["O", "2i", 0.4292, 0.7163, 0.0908], ["O", "2i", 0.4332, 0.6126, 0.8117], ["O", "2i", 0.5031, 0.3257, 0.6841], ["F", "2i", 0.1328, 0.8783, 0.1678], ["F", "2i", 0.201, 0.0932, 0.9505], ["F", "2i", 0.3251, 0.1175, 0.5207], ["F", "2i", 0.3135, 0.8926, 0.3957]], "relaxed_in": "r²SCAN+rVV10", "starting_structure": "a measured one from the Crystallography Open Database"}, "values": {"filled_shells": {"C 2p": {"electrons_per_atom": 2.6, "centre_eV": -4.31, "lower_mark_eV": -8.0, "upper_mark_eV": -1.5}, "N 2p": {"electrons_per_atom": 4.2, "centre_eV": -2.97, "lower_mark_eV": -10.6, "upper_mark_eV": -0.4}, "H 1s": {"electrons_per_atom": 0.7, "centre_eV": -4.49, "lower_mark_eV": -10.7, "upper_mark_eV": -1.6}, "S 3p": {"electrons_per_atom": 1.4, "centre_eV": -6.99, "lower_mark_eV": -10.9, "upper_mark_eV": -2.9}, "O 2p": {"electrons_per_atom": 4.7, "centre_eV": -3.05, "lower_mark_eV": -6.7, "upper_mark_eV": -0.7}, "F 2p": {"electrons_per_atom": 5.4, "centre_eV": -5.1, "lower_mark_eV": -8.9, "upper_mark_eV": -2.6}}, "shares_within_0.3_eV_of_the_valence_band_top_percent": {"O 2p": 59, "N 2p": 23, "C 2p": 11, "F 2p": 1, "H 1s": 1, "the rest": 5}, "shares_within_0.3_eV_of_the_conduction_band_bottom_percent": {"C 2p": 49, "O 2p": 41, "H 1s": 5, "the rest": 4}, "shares_of_the_highest_filled_state_percent": {"O 2p": 69, "C 2p": 22, "H 1s": 1, "N 2p": 1, "the rest": 6}, "shares_of_the_lowest_empty_state_percent": {"C 2p": 49, "O 2p": 41, "H 1s": 5, "the rest": 4}}, "ground_state": {"method": "r²SCAN+rVV10", "program": "our DFT code", "energy_above_hull_meV_per_atom": 274, "magnetic_order": "none"}, "notes_on_the_results": {"notes": ["What a shell has below the lowest energy that is counted, as in the 2s bands of N, O and F, is left out, so its count can be short. That limit may run through a band here, so the marks and centres of N 2p, H 1s and S 3p may depend on it.", "The remaining notes are on the crystal's structure and ground state.", "The crystal's relaxation moved far from the starting structure.", "Its volume ends 7% smaller than in the measured structure from which it began. The calculation leaves out thermal and zero-point expansion."]}, "run_times": {"this_property": ["Our DFT code, r²SCAN+rVV10 single point with density of states (66 atoms, 36 k-points, 280-point k-mesh for the density of states): 4.0 min on 16 vCPUs (AMD EPYC)."]}}